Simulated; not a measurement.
{"formula": "Cs3NaCa2F9", "space_group": "P-3m1", "property": "magnetic ground state among collinear orders", "method": {"name": "r²SCAN", "program": "dft", "known_error": "On oxides and halides that come out as metals without a U in our tests, it told rightly whether a magnet has a net moment or is an antiferromagnet in 25 of 44, and gave moments to 32 of 38 that have no magnetic order. Its competing phases and elements may have used any of our builds. Put on one zero, their energies agreed within 0.13 meV per atom in nine of ten, but about one magnetic run in fifty ended in another state."}, "notes": ["The moments are spins alone, and a site's is that within a sphere whose radius is about 0.4 of its atom's shortest bond.", "A label such as F2 counts that element's sites, in the structure's order.", "r²SCAN can give a metal moments that are too large, or that the real one lacks, and can choose the wrong order."], "caution": "Some of these results are doubtful; see the notes after them.", "structure": {"cell": {"a": 6.365, "c": 7.907}, "sites": [["Cs", "1a", 0, 0, 0], ["Cs", "2d", "1/3", "2/3", 0.344], ["Na", "1b", 0, 0, 0.5], ["Ca", "2d", "1/3", "2/3", 0.8389], ["F", "3e", 0.5, 0, 0], ["F", "6i", 0.1694, 0.8306, 0.6699]], "relaxed_in": "r²SCAN", "starting_structure": "a calculated one from the Alexandria database"}, "values": {"magnetic_order": "ferromagnetic", "kind_of_order_is_decided_in_this_method": false, "net_moment_μB_per_formula_unit": 1.0, "magnetisation_T": 0.042, "site_moments_μB": {"F2": 0.16}, "spin_polarisation_at_fermi_level_percent": -100, "whole_band_gap_of_the_insulating_spin_eV": 8.27, "list_of_orders": [{"order": "parallel spins", "energy_meV_per_magnetic_atom": 0}, {"order": "spins opposed in none of the F2–F2 pairs at 3.13 Å and 1/3 at 5.54 Å", "energy_meV_per_magnetic_atom": 1.1}, {"order": "parallel spins on F2 with the smaller F2 opposed (0.2 μB on only 1/6 of the F)", "energy_meV_per_magnetic_atom": 2.5}, {"order": "no moments", "energy_meV_per_magnetic_atom": 13.2}]}, "ground_state": {"method": "r²SCAN", "program": "dft", "energy_above_hull_meV_per_atom": 50}, "notes_on_the_results": {"notes": ["By their coarse meshes of k-points, the list's energies can be several meV off.", "The polarisation is averaged over about 0.1 eV, and is negative since it favours the minority spin.", "The magnetic order is undecided, since the lowest states are too close to rank with confidence. One of them has opposed spins and no net moment, and the values are for another.", "No state is clearly lower than this one, of those found from 13 collinear starts. The list's distances and energies, per magnetic atom, are from rougher runs with fewer k-points, on the structure relaxed from parallel spins. With the full k-points, and relaxed only where that promised a gain, the best other state lies 1.9 meV per magnetic atom higher. One rougher run, whose opposed spins are slight within the atomic spheres, ended 2.6 meV per magnetic atom above parallel spins, and isn't counted among the other states. The atoms that count as magnetic here are 2/3 of the F.", "The ground state's Fermi level lies less than 0.1 eV below a gap of about 8.0 eV, with 1 hole between them for every 15 atoms. It is a half-metal, with its gap in the majority spin. The crystal's carriers and moments are those of holes in its anions' p bands. A functional without exact exchange spreads such holes too far, and so can a hybrid on the same symmetric structure. A real crystal would probably trap them, on single anions or in bonds between two, and not be a magnetic metal."]}}